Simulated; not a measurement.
{"material": "amorphous SiO₂/largely crystalline HfO₂ with an oxide layer of Ta", "family": "dipole layers between amorphous silica and largely crystalline hafnia", "design": {"dopant": "Ta", "codopant": null, "share": 50}, "added_cations_1e14_per_cm2": {"Ta": 7.26}, "method": "Learned potentials made this structure. NEP89 quenched the two films, and PET-MAD relaxed them, and then, with every mass set to 25 u, melted the middle of the stack at 5000 K, held it at 3200 K for 4.5 ps, cooled it to 1400 K in 9 ps and then to 100 K, and relaxed it. r²SCAN at 500 eV (PAW, Γ point, dipole correction) then relaxed it for up to 12 steps, towards 0.12 eV/Å. Atoms tagged 0 stayed where the potentials put them, and those tagged 2 moved as one body. The undoped stacks' and crystalline oxides' values were calculated beforehand in the DFT code, with the same PAW files. A threshold shift is the vacuum step of a blank, which is the same stack with a layer of HfO₂, less this stack's.", "check_against_measurements": "This method missed its check: for six elements, differences between mean shifts were 0.32 V off, where 0.25 was allowed and predicting no change gives 0.44. That supports a large change's direction, and not its size. The other quantities are unchecked.", "limits": "There is no silicon channel, gate metal or fixed charge, and the layer was put at the interface by hand. The potentials have no explicit long-range electrostatics. PET-MAD's energies favour large dipoles more than r²SCAN's do, so it probably exaggerates differences between layers. The slab's free faces can set its gap. The melt's height is fixed by an assumed volume for each oxide, which the added thickness mostly repeats.", "note": "This is one small glass. Its step scatters from glass to glass by 0.6 to 1.2 V, depending on the layer, so only the mean of many is a prediction. A state's shares are as the DFT code divides it among the atoms, and another division would give other shares.", "zero_of_the_shifts": "The blank only adds HfO₂ to HfO₂, which should shift nothing, yet its vacuum step lies 0.26 ± 0.05 V from that of the stack with no layer, for an unknown cause. So the zero of these shifts is unsure by about that much, and those from the blank were mostly more negative than the measured ones. This layer's mean shift is negative from the blank and positive from the stack with no layer, so the calculation doesn't show which way it moves a threshold.", "threshold_shift_of_all_cells_V": {"mean": -0.119, "standard_error": 0.067, "cells": 127, "mean_from_the_stack_with_no_layer": 0.142}, "r2SCAN": {"vacuum_step_hafnia_less_silica_eV": -2.08, "slab_gap_eV": 3.367, "highest_filled_state_shares": {"O": 0.94, "Si": 0.02, "Hf": 0.0, "Ta": 0.03}, "lowest_empty_state_shares": {"O": 0.38, "Si": 0.0, "Hf": 0.21, "Ta": 0.41}, "threshold_shift_V": 1.312, "largest_force_left_eV_per_angstrom": 0.181, "dopants": {"Ta": {"effective_coordination_number": 4.63, "oxygen_bond_angstrom": 1.909, "share_of_its_oxygens_on_Si": 0.43, "share_of_its_oxygens_on_Hf": 0.51}}, "Si_O_Si_bridges": 39, "oxygens_on_one_Si": 18, "O_O_bonds": 0}, "structure_from_the_learned_potentials": {"cell_angstrom": [10.5, 10.5, 30.0], "elements": "O Si Si O O Si Si O O Si O O O O O O Si Si O O O O O Si O O O O O Si O O Si Si Si O O O O O Si O Si O O Si O Si O O O O O O Si Si Si O Si O Si O O O O O Si Si Si O O O O O Hf O O O O O Hf O Hf O Hf O O O O Hf O O O O O Hf O Hf Hf O Hf O O Hf Hf O O O O Hf O O Hf O O Hf Hf O Hf Hf O Hf Hf O O O Hf O O O O Hf O Hf O O Hf Hf O O O O O O O O Ta Ta Ta O Ta O O O O Ta O O O O O Ta O O Ta O O O O O O Ta", "tags": "1000100101101101111100110000111110100111001011001001100111001011001001112222122121212212112222211222212112121122122112121111112121122112221111111111111111111111111111111111", "positions_angstrom": [[10.053, 4.668, 11.288], [0.858, 0.258, 6.64], [0.683, 7.931, 6.292], [0.767, 7.976, 7.923], [3.738, 1.033, 14.889], [5.648, 7.048, 6.547], [1.409, 3.101, 6.706], [5.302, 9.464, 14.975], [6.904, 7.275, 5.495], [2.604, 8.22, 17.248], [7.38, 8.204, 14.33], [8.52, 2.298, 8.168], [8.316, 9.574, 11.855], [2.739, 4.498, 10.082], [2.857, 6.079, 8.012], [0.262, 8.741, 12.419], [3.066, 8.515, 11.04], [0.319, 9.309, 13.922], [9.22, 7.154, 11.165], [9.358, 10.152, 14.151], [10.346, 3.455, 6.447], [1.143, 9.414, 5.758], [7.544, 1.385, 13.344], [5.86, 8.364, 10.851], [4.306, 6.373, 5.891], [8.108, 4.556, 6.946], [7.948, 8.412, 7.579], [8.141, 2.042, 5.695], [6.733, 9.053, 9.642], [7.64, 2.59, 9.557], [1.231, 2.437, 10.64], [1.954, 9.176, 10.153], [5.814, 8.387, 13.878], [8.178, 8.204, 5.959], [4.946, 2.195, 10.816], [1.36, 10.481, 8.163], [1.685, 6.778, 5.765], [6.891, 4.624, 13.081], [3.774, 2.158, 9.683], [2.85, 6.888, 10.816], [8.206, 0.493, 6.248], [6.148, 6.028, 7.695], [9.74, 5.89, 10.287], [6.993, 0.261, 7.343], [8.713, 2.62, 10.743], [9.576, 8.712, 11.276], [1.627, 2.932, 8.292], [8.802, 3.104, 6.771], [9.994, 9.285, 9.825], [5.395, 8.51, 7.276], [6.852, 3.969, 9.197], [9.964, 0.952, 12.125], [4.433, 8.759, 10.249], [9.749, 0.4, 6.762], [2.838, 5.842, 6.418], [2.386, 2.976, 9.684], [8.642, 0.362, 12.801], [5.902, 6.724, 11.172], [6.639, 9.308, 8.012], [1.596, 1.596, 6.072], [4.411, 10.459, 15.889], [2.412, 4.269, 6.133], [3.068, 9.345, 12.418], [6.359, 1.701, 10.131], [9.667, 7.594, 5.769], [8.064, 9.692, 5.254], [2.284, 5.949, 9.574], [0.899, 9.18, 9.014], [7.376, 5.182, 8.264], [8.59, 5.816, 9.137], [3.374, 9.552, 16.71], [0.678, 6.118, 9.56], [4.681, 6.519, 22.935], [4.351, 8.268, 24.746], [3.202, 10.019, 24.32], [7.159, 4.769, 24.7], [8.703, 4.713, 20.968], [9.604, 8.272, 24.743], [7.202, 10.022, 22.74], [9.67, 3.242, 13.612], [0.538, 1.269, 23.214], [3.88, 10.022, 19.274], [5.795, 4.768, 23.221], [6.083, 6.875, 19.075], [3.205, 3.018, 24.318], [1.907, 4.774, 24.696], [5.867, 3.216, 15.267], [7.208, 6.513, 22.738], [4.852, 3.094, 18.346], [7.789, 9.983, 20.696], [4.678, 3.019, 22.927], [4.677, 10.022, 22.935], [9.929, 6.522, 22.93], [1.906, 1.269, 24.686], [9.603, 4.774, 24.746], [5.072, 1.112, 19.351], [6.114, 1.366, 21.071], [8.458, 6.519, 24.323], [5.793, 1.271, 23.225], [9.601, 1.265, 24.742], [8.456, 3.02, 24.328], [3.683, 7.967, 20.999], [1.953, 3.023, 22.734], [2.575, 3.41, 20.671], [5.107, 5.115, 18.824], [7.208, 3.02, 22.742], [3.534, 5.082, 20.16], [9.929, 3.023, 22.938], [3.516, 1.811, 20.414], [9.061, 1.203, 17.893], [9.922, 10.019, 22.925], [7.162, 8.269, 24.692], [10.185, 4.733, 19.582], [1.953, 10.016, 22.733], [1.957, 6.518, 22.733], [7.753, 2.81, 20.625], [7.474, 6.473, 20.623], [4.347, 1.274, 24.746], [1.096, 3.407, 17.017], [3.205, 6.518, 24.321], [0.99, 4.786, 21.161], [7.807, 3.206, 14.249], [2.2, 6.717, 20.665], [9.342, 10.053, 19.102], [1.533, 3.493, 18.933], [0.93, 6.364, 19.146], [0.544, 4.773, 23.219], [2.662, 7.167, 15.947], [1.91, 8.271, 24.69], [10.124, 4.72, 17.304], [0.802, 8.182, 20.974], [8.456, 10.018, 24.322], [7.159, 1.273, 24.701], [10.251, 8.142, 19.279], [6.194, 8.231, 21.166], [4.349, 4.765, 24.741], [0.542, 8.273, 23.215], [5.791, 8.27, 23.222], [10.388, 8.208, 15.077], [8.904, 6.308, 19.01], [6.184, 4.694, 20.604], [6.97, 4.495, 17.787], [8.731, 1.214, 21.152], [5.3, 0.879, 16.959], [3.922, 4.879, 13.595], [5.082, 3.769, 11.321], [6.238, 2.653, 16.94], [4.859, 8.483, 19.648], [2.888, 0.713, 13.209], [8.245, 5.009, 15.312], [8.625, 8.772, 15.579], [8.294, 7.389, 16.835], [5.884, 8.967, 12.375], [1.567, 10.163, 14.302], [9.35, 2.916, 19.175], [3.657, 5.661, 15.35], [5.068, 6.946, 13.982], [2.455, 4.299, 15.87], [8.048, 2.383, 16.324], [1.147, 8.596, 17.828], [8.322, 10.217, 16.638], [8.388, 5.513, 17.015], [7.122, 1.843, 18.741], [4.796, 5.482, 16.758], [5.363, 5.28, 12.384], [3.554, 7.476, 18.422], [1.726, 2.066, 13.012], [0.254, 1.683, 16.96], [6.336, 9.845, 19.285], [4.362, 1.324, 12.056], [8.683, 8.161, 20.724], [10.327, 2.816, 11.848]]}, "structure_after_r2SCAN": {"cell_angstrom": [10.5, 10.5, 30.0], "elements": "O Si Si O O Si Si O O Si O O O O O O Si Si O O O O O Si O O O O O Si O O Si Si Si O O O O O Si O Si O O Si O Si O O O O O O Si Si Si O Si O Si O O O O O Si Si Si O O O O O Hf O O O O O Hf O Hf O Hf O O O O Hf O O O O O Hf O Hf Hf O Hf O O Hf Hf O O O O Hf O O Hf O O Hf Hf O Hf Hf O Hf Hf O O O Hf O O O O Hf O Hf O O Hf Hf O O O O O O O O Ta Ta Ta O Ta O O O O Ta O O O O O Ta O O Ta O O O O O O Ta", "tags": "1000100101101101111100110000111110100111001011001001100111001011001001112222122121212212112222211222212112121122122112121111112121122112221111111111111111111111111111111111", "positions_angstrom": [[9.745, 4.56, 11.063], [0.858, 0.258, 6.64], [0.683, 7.931, 6.292], [0.767, 7.976, 7.923], [4.116, 0.796, 15.023], [5.648, 7.048, 6.547], [1.409, 3.101, 6.706], [5.625, 9.202, 14.9], [6.904, 7.275, 5.495], [3.097, 7.919, 17.289], [7.719, 7.954, 14.301], [8.52, 2.298, 8.168], [8.513, 9.456, 12.017], [2.866, 4.425, 10.009], [2.857, 6.079, 8.012], [0.504, 8.653, 12.385], [3.1, 8.346, 10.964], [0.681, 9.092, 13.931], [9.378, 7.105, 11.163], [9.756, 9.986, 14.226], [10.346, 3.455, 6.447], [1.143, 9.414, 5.758], [7.833, 1.189, 13.533], [5.938, 8.134, 10.791], [4.306, 6.373, 5.891], [8.108, 4.556, 6.946], [7.948, 8.412, 7.579], [8.141, 2.042, 5.695], [6.756, 8.993, 9.644], [7.527, 2.511, 9.461], [1.219, 2.547, 10.731], [2.06, 9.123, 10.068], [6.15, 8.103, 13.836], [8.178, 8.204, 5.959], [4.963, 1.947, 10.771], [1.36, 10.481, 8.163], [1.685, 6.778, 5.765], [7.097, 4.36, 13.024], [3.652, 1.949, 9.804], [2.711, 6.767, 10.807], [8.206, 0.493, 6.248], [6.148, 6.028, 7.695], [9.706, 5.879, 10.166], [6.993, 0.261, 7.343], [8.477, 2.359, 10.751], [9.741, 8.649, 11.334], [1.627, 2.932, 8.292], [8.802, 3.104, 6.771], [10.048, 9.291, 9.885], [5.395, 8.51, 7.276], [6.852, 3.969, 9.197], [10.133, 0.894, 12.128], [4.493, 8.427, 10.185], [9.749, 0.4, 6.762], [2.838, 5.842, 6.418], [2.381, 2.923, 9.7], [8.946, 0.213, 12.943], [6.021, 6.482, 11.093], [6.639, 9.308, 8.012], [1.596, 1.596, 6.072], [4.84, 10.18, 15.918], [2.412, 4.269, 6.133], [3.258, 9.066, 12.373], [6.245, 1.568, 9.823], [9.667, 7.594, 5.769], [8.064, 9.692, 5.254], [2.275, 5.841, 9.531], [0.899, 9.18, 9.014], [7.376, 5.182, 8.264], [8.526, 5.96, 9.071], [3.892, 9.246, 16.808], [0.66, 5.905, 9.451], [5.364, 6.116, 22.901], [5.034, 7.866, 24.712], [3.885, 9.616, 24.286], [7.842, 4.366, 24.666], [9.317, 4.338, 20.929], [10.287, 7.869, 24.709], [7.885, 9.619, 22.706], [9.859, 3.209, 13.455], [1.221, 0.866, 23.179], [4.446, 9.661, 19.35], [6.478, 4.365, 23.187], [6.631, 6.503, 19.055], [3.888, 2.616, 24.283], [2.59, 4.371, 24.662], [6.229, 3.009, 15.381], [7.891, 6.11, 22.704], [5.416, 2.723, 18.392], [8.396, 9.62, 20.647], [5.361, 2.616, 22.893], [5.36, 9.619, 22.901], [10.612, 6.12, 22.896], [2.589, 0.866, 24.652], [10.286, 4.371, 24.712], [5.656, 0.728, 19.369], [6.775, 0.944, 21.051], [9.141, 6.116, 24.289], [6.476, 0.868, 23.191], [10.284, 0.862, 24.707], [9.139, 2.617, 24.294], [4.32, 7.559, 21.049], [2.636, 2.62, 22.7], [3.13, 3.02, 20.582], [5.688, 4.73, 18.826], [7.891, 2.617, 22.708], [4.105, 4.687, 20.13], [10.612, 2.62, 22.904], [4.152, 1.461, 20.463], [9.575, 0.83, 17.827], [10.605, 9.616, 22.891], [7.845, 7.866, 24.658], [10.768, 4.362, 19.533], [2.636, 9.613, 22.699], [2.64, 6.116, 22.699], [8.387, 2.426, 20.596], [8.062, 6.103, 20.594], [5.03, 0.871, 24.712], [1.581, 3.028, 16.946], [3.888, 6.115, 24.287], [1.589, 4.4, 21.109], [8.056, 3.063, 14.26], [2.818, 6.354, 20.597], [9.884, 9.686, 19.043], [2.072, 3.1, 18.853], [1.489, 6.002, 19.098], [1.226, 4.37, 23.185], [3.137, 6.88, 15.994], [2.592, 7.868, 24.656], [10.622, 4.362, 17.229], [1.434, 7.806, 20.931], [9.139, 9.616, 24.288], [7.842, 0.87, 24.667], [10.816, 7.769, 19.272], [6.822, 7.847, 21.134], [5.032, 4.362, 24.706], [1.225, 7.87, 23.181], [6.474, 7.867, 23.187], [10.717, 7.904, 14.98], [9.459, 5.946, 18.98], [6.783, 4.341, 20.627], [7.517, 4.138, 17.805], [9.381, 0.838, 21.098], [5.821, 0.524, 16.967], [4.203, 4.631, 13.596], [5.182, 3.496, 11.31], [6.754, 2.285, 16.956], [5.427, 8.11, 19.663], [3.322, 0.371, 13.29], [8.603, 4.799, 15.304], [8.989, 8.468, 15.555], [8.779, 7.083, 16.832], [6.082, 8.671, 12.331], [1.982, 9.809, 14.406], [9.918, 2.547, 19.105], [4.128, 5.389, 15.39], [5.441, 6.65, 14.004], [2.934, 4.023, 15.908], [8.524, 2.094, 16.275], [1.631, 8.303, 17.813], [8.678, 9.894, 16.643], [8.894, 5.203, 17.02], [7.687, 1.474, 18.726], [5.269, 5.206, 16.814], [5.56, 5.018, 12.322], [4.002, 7.173, 18.5], [2.208, 1.663, 13.019], [0.736, 1.306, 16.861], [6.909, 9.455, 19.262], [4.73, 0.952, 12.013], [9.291, 7.792, 20.716], [10.12, 2.768, 11.643]]}, "run_times": ["melt and quench of 2 cells with the learned potential PET-MAD, 64 runs (172 atoms): 2,169 to 5,211 s each on 4 vCPUs (AMD EPYC, Intel Xeon).", "r²SCAN relaxation, 128 runs (172 atoms): 123 to 933 s each on 16 vCPUs (AMD EPYC, Intel Xeon).", "HSE06 single point, 4 runs (172 atoms): 501 to 856 s each on 16 vCPUs (AMD EPYC, Intel Xeon)."]}